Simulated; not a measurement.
{"material": "amorphous InGaZnO₄", "defect": "interstitial Zn", "method": "These results are calculated by density functional theory, in the hybrid HSE06 unless a key names another functional. The film is modelled by 6 periodic cells, with no surface, which were chosen from 8 for a low energy and a wide gap. First the learned potential PET-MAD-S 1.6 quenched them from the melt at about 60 K/ps, with springs to keep hot anions from pairing. r²SCAN then aged each by keeping whichever of over 100 local disturbances lowered it, and r²SCAN+rVV10 relaxed it to zero stress. Plain r²SCAN then relaxed its atoms once more. Each site is a random hollow of a cell. The film only relaxes about the defect, and isn't melted or annealed with it. The search can move the defect by a bond or more, and to another place at each charge. Our plane-wave PAW DFT code relaxed each charge at fixed volume and spin, first in r²SCAN (500 eV) from distorted starts and from the neighbouring charges' structures, and then in HSE06 (450 eV) from the best of those, at the k-point (¼, ¼, ¼), with Γ too for the band edges. Spin–orbit coupling and zero-point motion are left out. Charged cells have Kumagai and Oba's correction, and vertical levels that of Gake et al., both in our own code, with the film's dielectric constants from perturbation theory in r²SCAN, at Γ in one to three of its cells.", "known_error": "In our tests, mostly on vacancies, H and main-group guests in oxides and nitrides, a site's thermodynamic level in HSE06 moved by 0.05 eV in VASP at the same structures (root mean square), by 0.2 in a cell four times as large, and by 0.2 with 60% more starts, which moved a mean of six sites by 0.1. Most hardly moved, and a few by 1 eV or more. Those starts moved HSE06's vertical levels by 0.4 eV, and formation energies in both HSE06 and r²SCAN by 0.2, apart from two sites in Si₃N₄. Where we compared them, HSE06's gaps of such cells lay from about 1.5 eV under measured ones (SiO₂ and AlN) to about 1 over (Nb₂O₅), so whether a level near an edge is in a real film's gap isn't settled.", "check_against_measurements": "In HSE06, eleven vertical levels in amorphous oxides were 0.9 eV from measured absorption, photoemission and detrapping energies (root mean square), which misses our bar of 0.6, though an absorption also has the attraction that these leave out. The error in a change was 1.2 eV, against 2.1 for predicting none. HSE06's thermodynamic levels in two silicate glasses failed against redox potentials in melts: under 80% of pairs were in order, and changes were worse than predicting none. A melt compensates each charge and these cells don't, and the errors follow the defect's charge, by about 1 eV for each unit.", "definitions": "A level is the Fermi level at which two relaxed charges are equal in energy, whatever barrier lies between them. A vertical level keeps the atoms of its first charge, and has no attraction between electron and hole. Each method's edges are its own highest filled and lowest empty levels of the same cell with nothing added. They can be tail states, and they and the film's own traps can lie on the miscoordinated atoms that a fast quench leaves. U is the level at which a charge gains an electron less that at which it loses one. It is given only at sites where every carrier is on or beside the defect, so its mean needn't be the difference of the mean levels. A carrier counts as spread if under about half of it lies in a sphere of 15 atoms' volume. So small a cell can't hold a shallow, hydrogen-like state. A state with no unpaired electron is spin-restricted. Each method has its own state of each charge, which is the lowest that it found, except that one with a spread carrier has to be 0.7 eV lower to count, and one with a carrier trapped elsewhere 0.5 eV. Charges that weren't tried can be lower, as the film itself can trap further carriers. A bond is any contact within 0.45 Å of the covalent radii's sum that no third atom bridges at over 80°. Formation energies have the Fermi level at the method's own valence edge, and exchange atoms with hcp Zn. They leave out what the glass itself gained, where undoing the defect shows a gain.", "charges_tried": ["+2", "+1", "0"], "sites": 6, "levels": [{"charges": "+2/+1", "above_valence_edge_in_hse06_ev": null, "below_conduction_edge_in_hse06_ev": null, "above_valence_edge_by_site_in_hse06_ev": [null, null, null, null, null, null], "notes_on_hse06": ["At all 6 sites there is no value, as a carrier is spread over the cell at charge +1."]}, {"charges": "+1/0", "above_valence_edge_in_hse06_ev": null, "below_conduction_edge_in_hse06_ev": null, "above_valence_edge_by_site_in_hse06_ev": [null, null, null, null, null, null], "notes_on_hse06": ["At 5 of the 6 sites there is no value, as a carrier is spread over the cell at charge +1 and 0.", "At 1 of the 6 sites there is no value, as a carrier is spread over the cell at charge +1."]}, {"charges": "+2/0", "above_valence_edge_in_hse06_ev": {"mean": 3.0, "sites": 1}, "below_conduction_edge_in_hse06_ev": {"mean": -0.21, "sites": 1}, "above_valence_edge_by_site_in_hse06_ev": [null, null, null, 3.0, null, null], "above_valence_edge_in_r2scan_ev": {"mean": 2.09, "sites": 1}, "notes_on_hse06": ["At 5 of the 6 sites there is no value, as a carrier is spread over the cell at charge 0.", "At 1 of the 6 sites it lies above the conduction edge, so charge 0 is at best metastable."]}], "states_in_hse06": [{"charge": "+2", "sites_where_it_is_the_lowest_of_the_charges_tried_somewhere_in_the_gap": 6, "sites_by_unpaired_electrons": {"0": 6}, "formation_energy_in_r2scan_ev": {"mean": -3.63, "standard_deviation": 0.89, "sites": 6}}, {"charge": "+1", "sites_by_where_its_carriers_lie": {"some spread over the cell": 6}, "sites_where_it_is_the_lowest_of_the_charges_tried_somewhere_in_the_gap": 0}, {"charge": "0", "sites_by_where_its_carriers_lie": {"some spread over the cell": 5, "on or beside the defect": 1}, "sites_where_it_is_the_lowest_of_the_charges_tried_somewhere_in_the_gap": 0, "sites_by_unpaired_electrons": {"0": 1}, "formation_energy_in_r2scan_ev": {"mean": 0.37, "sites": 1}}], "film": {"cells": 6, "atoms_in_a_cell": {"Ga": 15, "In": 15, "O": 60, "Zn": 15}, "atoms_of_all_its_cells_by_number_of_bonds_in_r2scan": {"Ga": {"4": 48, "5": 37, "6": 5}, "In": {"5": 43, "6": 47}, "O": {"2": 1, "3": 147, "4": 210, "5": 2}, "Zn": {"3": 1, "4": 60, "5": 28, "6": 1}}, "density_in_r2scan_rvv10_g_per_cm3": 6.09, "static_dielectric_constant_in_r2scan": 12.78, "electronic_dielectric_constant_in_r2scan": 4.14, "gap_in_hse06_ev": 2.69, "gap_in_r2scan_ev": 1.5, "cells_found_to_trap_one_hole_stably_with_nothing_added_in_hse06": "6 of 6", "level_of_that_hole_above_valence_edge_in_hse06_ev": {"mean": 0.62, "standard_deviation": 0.11, "sites": 6}, "cells_found_to_trap_one_electron_stably_with_nothing_added_in_hse06": "0 of 6"}, "run_times": ["a batch of r²SCAN relaxations in our DFT code, 79 runs (105 to 106 atoms): 16 to 623 s each on 16 vCPUs (AMD EPYC).", "a batch of r²SCAN single points in our DFT code, 6 runs (105 atoms): 10 to 14 s each on 16 vCPUs (AMD EPYC).", "a batch of HSE06 relaxations in our DFT code, 30 runs (105 to 106 atoms): 92 to 2,567 s each on 16 vCPUs (AMD EPYC, Intel Xeon).", "a batch of HSE06 single points in our DFT code, 7 runs (105 to 106 atoms): 35 to 208 s each on 16 vCPUs (AMD EPYC)."]}